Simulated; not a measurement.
{"formula": "Ba2ScSbO6", "space_group": "Fm-3m", "property": "point defect", "of": {"defect": "N on O's site"}, "method": {"name": "r²SCAN supercell at one k-point, searched from several starting structures in PBEsol, relaxed in VASP, given its energies by single points in our DFT code, corrected for its size, and set against HSE06's band edges", "program": "VASP 6.6.1 for the supercells' structures, with our DFT code for their energies, our DFT code for the band edges and the permittivity, and pydefect 0.10.1 for the correction", "known_error": "Twenty-four acceptors' levels were 0.26 eV from measured ones on average, and mostly too deep; formation energies were 0.5 eV off for Schottky and Frenkel pairs, nearly all in halides, and a like calculation of neutral oxygen vacancies was 0.8 eV off. All those tests but the oxygen vacancies' had VASP's energies for the supercells, and not our DFT code's. The cells weren't relaxed again in our DFT code, which would usually change the energies only slightly. A capture's relaxation and emission peak are more sensitive to that."}, "notes": ["Charges from +1 to −1 were calculated, in a supercell of 60 atoms whose images lie 10.1 Å apart. There, at one mean-value k-point, away from Γ, VASP relaxed eight defect structures with PBEsol, and then, with r²SCAN, the best at each charge that the defect held. A relaxation stops, often at its first step in the second functional, once it is predicted to gain under 4 meV more in the first or 8 meV in the second, and that gain is counted. One that runs out of steps may have up to 50 meV left. The size correction (after Kumagai and Oba) uses a static permittivity of 20.", "Each charge's spin was chosen at a k-point that splits degenerate levels, and in PBEsol unless another came close there, so a higher one may be the true one. Only the nearest neighbours are listed, so longer bonds may be left out. HSE06 often makes so wide a gap too narrow, by a few tenths of an eV or, in the widest, by over 2 eV, so levels may lie further from one edge or both than is given, and one just inside the true gap may be missed. The edges' error also passes into the formation energies of charged states, and of those with a shallow or localised carrier.", "The remaining notes are on the crystal's structure and ground state.", "The gap in r²SCAN is typically 20 to 30% too narrow, by our tests."], "values": {"host_band_gap_eV": 5.34, "stable_charges": [1, 0, -1], "transition_levels": [{"charges": "+1/0", "above_valence_band_eV": 1.35, "below_conduction_band_eV": 3.99}, {"charges": "0/-1", "above_valence_band_eV": 2.19, "below_conduction_band_eV": 3.16}], "formation_energy_with_fermi_level_at_valence_band_top_eV": {"+1": 1.62, "0": 2.98, "-1": 5.16}, "formation_energy_with_fermi_level_in_mid_gap_eV": 2.49, "growth_for_these_energies": {"favours_the_defect": "most", "chemical_potentials_from_elements_at_0_K_eV": {"N": -1.03, "O": -3.29}, "in_equilibrium_with": ["N₂ gas at 1000 K and 1 bar", "solid Ba₃Sb₄O from the Materials Project", "solid Ba₃Sc₄O₉ (structure by analogy)", "solid Ba₃Sc₂O₆ from OQMD"]}, "unpaired_electrons": {"+1": 2, "0": 1, "-1": 0}, "capture_of_a_carrier": {"charge_before": 0, "captures": "electron", "zero_phonon_line_eV": 3.16, "relaxation_energy_eV": null, "mean_phonon_energy_meV": null, "huang_rhys_factor": null, "classical_barrier_to_nonradiative_capture_eV": null, "emission_peak_if_radiative_eV": null, "emission_width_at_300_K_eV": null}}, "structure": {"cell": {"a": 8.221}, "sites": [["Ba", "8c", 0.25, 0.25, 0.25], ["Sc", "4a", 0, 0, 0], ["Sb", "4b", 0.5, 0.5, 0.5], ["O", "24e", 0.257, 0, 0]], "relaxed_in": "r²SCAN", "starting_structure": "a calculated one from the Materials Cloud three-dimensional crystals database, as copied in the data set Massive Atomic Diversity"}, "ground_state": {"method": "r²SCAN", "program": "our DFT code", "energy_above_hull_meV_per_atom": 0, "magnetic_order": "none"}, "notes_on_the_results": {"notes": ["Aligned by the mean electrostatic potential, HSE06's valence-band top lies 0.79 eV below r²SCAN's, and its conduction-band bottom 0.46 eV above r²SCAN's, whose gap is 4.09 eV with the supercell's settings. These values leave out spin–orbit coupling, which hardly changes the ground state's gap. Unless it is said below, a deep level stays put while those edges move, so its depth changes by that edge's shift.", "The formation energies and levels are from single points in our DFT code with r²SCAN, at the same k-point, on the structures that VASP relaxed: the perfect cell's and the defect's at charges of +1, 0 and −1. The elements' energies are our DFT code's too, as the chemical potentials are. The structures, the spins, the orbitals that decide which states count and the relaxation that follows a capture are VASP's. So are r²SCAN's own gap and band edges above, and the energy by which the perfect crystal traps a carrier, which therefore compares only roughly with the energies here.", "At a charge of −1, it has 1 Sb at 1.98 Å, 1 Sc at 2.03 Å and 4 Ba at 2.88 Å, where O had 1 Sb at 2.00 Å, 1 Sc at 2.11 Å and 4 Ba at 2.91 Å. At a charge of 0, with one unpaired electron and 75% of the atoms' spin on one N, it has 1 Sb at 2.04 Å, 1 Sc at 2.17 Å and 4 Ba at 2.94 Å, where O had 1 Sb at 2.00 Å, 1 Sc at 2.11 Å and 4 Ba at 2.91 Å. At a charge of +1, with two unpaired electrons and 70% of the atoms' spin on one N, it has 1 Sb at 2.10 Å, 1 Sc at 2.25 Å and 4 Ba at 2.97 Å, where O had 1 Sb at 2.00 Å, 1 Sc at 2.11 Å and 4 Ba at 2.91 Å.", "At a charge of 0 the defect can capture an electron from the conduction-band bottom, which frees 3.16 eV. The energy that the atoms then give to phonons is too sensitive to the small forces that were left on the initial structure, so it isn't given, and nor is what follows from it. Any error in HSE06's gap passes into these energies. The electron is taken from its band's edge, though by this method it first traps itself in this crystal, by 0.63 eV, which would lower the zero-phonon line by as much.", "N₂ and O₂ are taken as no richer than at 1000 K and 1 bar, and all else is at 0 K. With the Fermi level less than 0.18 eV below the conduction-band bottom its energy is below zero, so it would form until it had pushed the Fermi level back."]}, "run_times": {"this_property": ["Our DFT code, HSE06 single point (10 atoms, 4×4×4 k-mesh): 12 s on 16 vCPUs (Intel Xeon).", "Our DFT code, r²SCAN single point with band energies (10 atoms, 5×5×5 k-mesh, bands at 4 k-points): 8 s on 4 vCPUs (Intel Xeon).", "Our DFT code, r²SCAN DFPT Γ-point phonons, permittivity and Born charges with their ground state (10 atoms, 4×4×4 k-mesh, further k-points of its own for the field's response): 37 s on 4 vCPUs (AMD EPYC).", "pydefect, finite-size charge corrections, 10 runs: 2 to 3 s each on 4 vCPUs, summing to 22 s.", "Our DFT code, r²SCAN single point, 4 runs (60 atoms, 1 k-point): from 11 s to 38 s (spin-polarised) on 4 vCPUs (Intel Xeon), summing to 89 s.", "Its runs, timed or not, include those on the perfect crystal, and any on an element, but not those behind its hull of competing phases."]}}